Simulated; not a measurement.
{"formula": "K2MoO3(SeO3)", "space_group": "P2_1/c", "property": "Bader charges", "method": {"name": "r²SCAN, with Bader's analysis of the density", "program": "our DFT code", "known_error": "In our tests on over 100 crystals, our DFT code's and VASP's mean charges of an element differed by 0.01 e in the median, and by about 0.3 e at most, in perchlorates, where our DFT code's match a calculation with all the electrons."}, "notes": ["Sites are numbered by element in the order of the structure's list, and are given only where an element's atoms differ by 0.05 e or more.", "A Bader charge is not an oxidation state: in a salt it's usually smaller, and in an alloy it also counts how the atoms share the space.", "Our own script averages the atoms' charges, and gives any maximum of the density on a bond between two like atoms of a non-metal or metalloid to those atoms.", "The remaining notes are on the crystal's structure and ground state.", "In a wide-gap oxide of Ti, V, Nb, Ta, Mo or W, the gap in r²SCAN is typically 0 to 15% below the measured edge of absorption, by our tests."], "values": {"mean_charges_e": {"K": 0.89, "Mo": 2.74, "Se": 2.03, "O": -1.09}, "charges_of_unlike_sites_e": {"O1": -1.16, "O2": -1.16, "O3": -1.07, "O4": -1.0, "O5": -1.16, "O6": -0.99}, "mean_basin_volumes_Å3": {"K": 19.8, "Mo": 9.3, "Se": 15.9, "O": 16.5}}, "structure": {"cell": {"a": 6.097, "b": 15.323, "c": 7.588, "beta": 112.36}, "sites": [["K", "4e", 0.1088, 0.0553, 0.3135], ["K", "4e", 0.3535, 0.699, 0.1092], ["Mo", "4e", 0.4639, 0.0627, 0.8151], ["Se", "4e", 0.1013, 0.1731, 0.8814], ["O", "4e", 0.0529, 0.2291, 0.281], ["O", "4e", 0.1044, 0.1048, 0.6982], ["O", "4e", 0.2883, 0.5192, 0.4924], ["O", "4e", 0.3716, 0.5226, 0.151], ["O", "4e", 0.4073, 0.1632, 0.9946], ["O", "4e", 0.4118, 0.6369, 0.7933]], "relaxed_in": "r²SCAN", "starting_structure": "a measured one from the Crystallography Open Database"}, "ground_state": {"method": "r²SCAN", "program": "our DFT code", "energy_above_hull_meV_per_atom": 0, "magnetic_order": "none"}, "run_times": {"this_property": ["Our DFT code, r²SCAN single point with Bader charges (40 atoms, 72 k-points): 38 s on 16 vCPUs (AMD EPYC)."]}}